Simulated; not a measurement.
{"formula": "C16H8O3", "space_group": "P-1", "property": "relaxed structure and formation energy", "method": {"name": "r²SCAN+rVV10", "program": "dft", "known_error": "On molecular and organic crystals with hydrogen in our tests, none with a Hubbard U, it put 14 formation energies 0.1 eV per atom below their measured enthalpies, and made volumes 5% too small, on average. Its competing phases and elements may have used any of our builds. Put on one zero, their energies agreed within 0.13 meV per atom in nine of ten, but about one magnetic run in fifty ended in another state."}, "notes": ["The hull is built from a list of measured and predicted phases of these elements, in the same method. Most of those were relaxed by a learned potential and then loosely by DFT, which in a few left the potential's cell as it was.", "The formation energy leaves out zero-point energy, which matters with so much hydrogen.", "The cohesive energy is relative to free atoms, and not to free molecules.", "An organic compound can lie far above the hull and still keep, since its bonds change only over high barriers.", "The groups are judged by their atoms' distances, and leave out bonds to metals.", "A label such as C1 counts that element's sites, in the structure's order.", "The formation energy is relative to graphite, H₂ molecules and O₂ molecules.", "Our list of phases has no other structure of this formula, so none was compared.", "In a crystal of molecules, the gap in r²SCAN+rVV10 was typically 35 to 45% narrower than by G₀W₀ in our tests."], "values": {"formation_energy_eV_per_atom": -0.088, "energy_above_hull_meV_per_atom": 292, "cohesive_energy_eV_per_atom": 5.66, "band_gap_eV": 2.12, "gap_is_direct": false, "least_direct_gap_eV": 2.13, "density_g_per_cm3": 1.49, "volume_Å3_per_atom": 10.22, "magnetic_order": "none", "covalent_groups_of_non_metals_per_formula_unit": {"C16H8O3": 1}, "dimensions_of_bonding": 0, "is_polar": false, "nearest_neighbours_Å": {"C–H": 1.08, "C–O": 1.2, "C–C": 1.21}, "neighbours": {"C1 and C4": "2 O (1 at 1.20 and 1 at 1.39 to 1.40 Å) and 1 C at 1.46 to 1.47 Å", "C2 and C8": "2 C (1 at 1.21 and 1 at 1.41 Å) (173 to 176° apart)", "C3, C5, C10 and C13": "3 C at 1.38 to 1.47 Å", "C6, C7, C9, C11, C12, C14, C15 and C16": "1 H at 1.08 Å and 2 C at 1.38 to 1.41 Å (C–C–C 117 to 122°)", "H1, H2, H3, H4, H5, H6, H7 and H8": "1 C at 1.08 Å", "O1": "2 C at 1.39 and 1.40 Å (109° apart)", "O2 and O3": "1 C at 1.20 Å"}, "lowest_mixture_of_other_formulas": [{"formula": "C", "share_of_atoms": 0.574}, {"formula": "H2O", "space_group": "R-3", "share_of_atoms": 0.333, "formation_energy_eV_per_atom": -1.067, "structure_is_from": "the Materials Project"}, {"formula": "CH4", "space_group": "I-43m", "share_of_atoms": 0.093, "formation_energy_eV_per_atom": -0.258, "structure_is_from": "the Materials Project"}], "energy_above_that_mixture_meV_per_atom": 292}, "structure": {"cell": {"a": 6.926, "b": 7.253, "c": 11.313, "alpha": 87.85, "beta": 78.6, "gamma": 82.28}, "sites": [["C", "2i", 0.0176, 0.1385, 0.2141], ["C", "2i", 0.091, 0.5937, 0.2128], ["C", "2i", 0.1017, 0.3062, 0.7614], ["C", "2i", 0.1622, 0.7344, 0.6099], ["C", "2i", 0.1762, 0.779, 0.8089], ["C", "2i", 0.183, 0.2602, 0.6404], ["C", "2i", 0.2155, 0.2564, 0.8503], ["C", "2i", 0.254, 0.5035, 0.2037], ["C", "2i", 0.2539, 0.7708, 0.9131], ["C", "2i", 0.2863, 0.701, 0.702], ["C", "2i", 0.3755, 0.1718, 0.6095], ["C", "2i", 0.4065, 0.1636, 0.8179], ["C", "2i", 0.4441, 0.4039, 0.2008], ["C", "2i", 0.4447, 0.6791, 0.9065], ["C", "2i", 0.4757, 0.6087, 0.6934], ["C", "2i", 0.4883, 0.123, 0.6978], ["H", "2i", 0.0932, 0.2968, 0.5727], ["H", "2i", 0.1534, 0.2908, 0.9438], ["H", "2i", 0.1721, 0.8358, 0.9959], ["H", "2i", 0.3606, 0.9455, 0.3262], ["H", "2i", 0.4379, 0.1425, 0.5156], ["H", "2i", 0.4402, 0.4561, 0.389], ["H", "2i", 0.4944, 0.1211, 0.8858], ["H", "2i", 0.4882, 0.3312, 0.0145], ["O", "2i", 0.0182, 0.1661, 0.3361], ["O", "2i", 0.1608, 0.0604, 0.1492], ["O", "2i", 0.1941, 0.6906, 0.5062]], "relaxed_in": "r²SCAN+rVV10", "before_relaxation": {"source": "a measured one from the Crystallography Open Database", "space_group": "P-1", "cell": {"a": 6.998, "b": 7.518, "c": 11.683, "alpha": 89.06, "beta": 79.31, "gamma": 81.04}, "sites": [["C", "2i", 0.0145, 0.1372, 0.2089], ["C", "2i", 0.0916, 0.5899, 0.217], ["C", "2i", 0.1025, 0.3098, 0.7574], ["C", "2i", 0.1594, 0.7366, 0.6186], ["C", "2i", 0.1798, 0.7795, 0.8103], ["C", "2i", 0.1828, 0.2604, 0.6414], ["C", "2i", 0.2133, 0.2631, 0.8425], ["C", "2i", 0.253, 0.502, 0.207], ["C", "2i", 0.2609, 0.7696, 0.9087], ["C", "2i", 0.2862, 0.702, 0.7069], ["C", "2i", 0.3719, 0.1712, 0.6148], ["C", "2i", 0.4015, 0.1696, 0.8119], ["C", "2i", 0.4438, 0.4021, 0.2025], ["C", "2i", 0.4495, 0.6795, 0.9014], ["C", "2i", 0.4733, 0.6115, 0.6977], ["C", "2i", 0.4807, 0.1256, 0.6993], ["H", "2i", 0.1088, 0.2877, 0.5833], ["H", "2i", 0.1615, 0.2944, 0.9199], ["H", "2i", 0.1904, 0.8223, 0.9784], ["H", "2i", 0.3912, 0.9354, 0.3204], ["H", "2i", 0.4272, 0.1411, 0.5376], ["H", "2i", 0.457, 0.4392, 0.3728], ["H", "2i", 0.4752, 0.1362, 0.8695], ["H", "2i", 0.4927, 0.3273, 0.0329], ["O", "2i", 0.0201, 0.1623, 0.3262], ["O", "2i", 0.1535, 0.059, 0.1454], ["O", "2i", 0.187, 0.6953, 0.5186]]}}, "measured": ["Measured at 294 K: a = 6.998 Å, b = 7.518 Å, c = 11.683 Å, α = 89.06°, β = 79.31° and γ = 81.04° (Yang et al., Acta Crystallographica E, 2008; COD 2219976). The relaxed volume is 7.5% smaller. In the measured cell, the relaxed fractional coordinates put every atom but H within 0.15 Å of its measured place, and every H within 0.28 Å. A measured place of H is often rough, above all where it was found with X-rays, which hardly see H and put it too near the atom that it is bonded to."], "notes_on_the_results": {"notes": ["DFT reaches this structure both by itself and after a learned potential has taken the relaxation's first steps. No distortion of lower symmetry was looked for, except any that an order of spins or orbitals brings, so the crystal may be unstable against one.", "Its volume ends 7% smaller than in the measured structure from which it began. The calculation leaves out thermal and zero-point expansion.", "The strongest bonds, judged by their lengths, form separate C₁₆H₈O₃ groups, and the shortest contact between those is H–H at 2.14 Å. Between atoms other than H it is C–C at 3.24 Å.", "No moments survive from a start with parallel spins.", "The band gap is indirect, from the zone-boundary point k = (0, 0.5, 0) to the zone-boundary point k = (0, 0.5, 0.5). At their nearest, the two edges' k-points lie 0.28 Å⁻¹ apart. The least direct gap lies at a point near k = (0, 0.5, 0.33). Here k is in the reciprocal axes of the conventional cell."]}, "run_times": {"relaxation_and_ground_state": ["The learned potential PET-MAD, first guess at the structure, which DFT may not use (54 atoms): 53 s on 4 vCPUs (AMD EPYC).", "r²SCAN+rVV10 single point, 2 runs (54 atoms, 18 k-points, spin-polarised): 9 to 11 s each on 16 vCPUs (AMD EPYC).", "r²SCAN+rVV10 relaxation, 5 runs (54 atoms): from 10 s (12 k-points, 7 steps) to 29 s (18 k-points, 14 steps) on 16 vCPUs (AMD EPYC), summing to 94 s.", "r²SCAN+rVV10 single point with band energies, 3 runs (54 atoms, 24 k-points): from 14 s (bands at 15 k-points) to 23 s (bands at 81 k-points) on 16 vCPUs (AMD EPYC), summing to 59 s.", "Together these used 50 vCPU-minutes."]}}